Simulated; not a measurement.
{"formula": "Y4AgBiS8", "space_group": "R3m", "property": "electronic permittivity and Born charges", "method": {"name": "HSE06 perturbation theory, with the ions held, on the structure from r²SCAN+rVV10", "program": "dft", "known_error": "In our tests of HSE06 on 19 crystals without moments, the electronic permittivity was typically 2% from the measured one, and at worst 35% too low."}, "notes": ["The indices and the reflectance, at normal incidence, hold well below the gap and above the vibrations, and the polarisability is by Clausius and Mossotti's relation. A single permittivity is a mean over directions, and the single index and the reflectance follow from the mean electronic permittivity. The principal indices are listed lowest first, and the birefringence is their spread.", "Tensors have x along a and y in the plane of a and b, and a Born tensor is that of the atom at its site's listed position, with a row for each direction of the field. An element's sites are numbered in the structure's order.", "The structure's stability wasn't tested in HSE06.", "The values leave out spin–orbit coupling.", "The remaining notes are on the crystal's structure and ground state.", "r²SCAN+rVV10 puts Cu's and Ag's filled d levels too high, so such a compound's gap is typically 0.6 to 1.1 eV too narrow, and can close.", "With spin–orbit coupling a gap in r²SCAN+rVV10 is usually too narrow, so it needn't be nearer the real one than the gap without."], "caution": "Some of these results are doubtful; see the notes after them.", "structure": {"cell": {"a": 7.982, "c": 19.795}, "sites": [["Ag", "3a", 0, 0, 0], ["Y", "3a", 0, 0, 0.2557], ["Y", "9b", 0.1708, 0.8292, 0.4626], ["Bi", "3a", 0, 0, 0.6383], ["S", "3a", 0, 0, 0.3885], ["S", "3a", 0, 0, 0.871], ["S", "9b", 0.1599, 0.8401, 0.7172], ["S", "9b", 0.1748, 0.8252, 0.2074]], "relaxed_in": "r²SCAN+rVV10", "starting_structure": "a calculated one from the Alexandria database"}, "values": {"electronic_permittivity": 5.67, "refractive_index": 2.38, "principal_refractive_indices": [2.36, 2.36, 2.422], "birefringence": 0.062, "reflectance_below_the_gap": 0.167, "electronic_polarisability_Å3_per_formula_unit": 52.9, "electronic_permittivity_tensor": [[5.57, 0, 0], [0, 5.57, 0], [0, 0, 5.86]], "born_charges_e": [{"site": "Ag", "mean": 1.29, "tensor": [[1.36, 0, 0], [0, 1.36, 0], [0, 0, 1.16]]}, {"site": "Y1", "mean": 3.64, "tensor": [[3.85, 0, 0], [0, 3.85, 0], [0, 0, 3.21]]}, {"site": "Y2", "mean": 3.5, "tensor": [[3.96, -0.78, -0.5], [-0.78, 3.06, 0.29], [-0.62, 0.36, 3.49]]}, {"site": "Bi", "mean": 4.16, "tensor": [[3.53, 0, 0], [0, 3.53, 0], [0, 0, 5.4]]}, {"site": "S1", "mean": -2.41, "tensor": [[-2.12, 0, 0], [0, -2.12, 0], [0, 0, -3.0]]}, {"site": "S2", "mean": -2.28, "tensor": [[-2.28, 0, 0], [0, -2.28, 0], [0, 0, -2.29]]}, {"site": "S3", "mean": -2.3, "tensor": [[-2.3, 0.11, -0.47], [0.11, -2.17, 0.27], [-0.2, 0.11, -2.44]]}, {"site": "S4", "mean": -2.66, "tensor": [[-2.98, 0.45, 0.16], [0.45, -2.46, -0.09], [0.06, -0.04, -2.54]]}]}, "ground_state": {"method": "r²SCAN+rVV10", "program": "dft", "energy_above_hull_meV_per_atom": 63, "magnetic_order": "none"}, "notes_on_the_results": {"notes": ["Those differ slightly, which adds to the error of any difference between the runs, and can by itself fail a check.", "The field's k-mesh was a little too coarse. So HSE06's response is corrected by two thirds of the change that r²SCAN shows from that mesh to a converged one, since HSE06's electronic permittivity changed by about that share in our tests. Uncorrected, the mean electronic permittivity is 5.56."]}, "run_times": {"this_property": ["HSE06 single point (14 atoms, 16 k-points): 21 s on 16 vCPUs (Intel Xeon).", "HSE06 DFPT permittivity and Born charges with their ground state (14 atoms, 16 k-points): 3.6 min on 32 vCPUs (Intel Xeon).", "r²SCAN DFPT permittivity and Born charges with their ground state (14 atoms, 16 k-points): 75 s on 4 vCPUs (AMD EPYC).", "r²SCAN DFPT permittivity and Born charges with their ground state (14 atoms, 50 k-points, further k-points of its own for the field's response): 22 s on 16 vCPUs (AMD EPYC).", "Together these used 2.2 vCPU-hours."]}}